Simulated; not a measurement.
{"formula": "Ca2PdAg", "space_group": "P4/mmm", "property": "plasma frequency and Fermi velocity", "method": {"name": "r²SCAN", "program": "The DFT code and BoltzTraP2 26.3.1", "known_error": "In our tests on 28 metals, its plasma frequencies missed the measured ones by 13% in the median and were mostly too high, most of all in the magnets Fe and FeSn, at 1.7 and 2.6 times the measured."}, "notes": ["BoltzTraP2 interpolated the bands from 216 irreducible k-points. The sums over the Fermi surface are at 300 K, without spin–orbit coupling. The plasma frequency is Drude's, unscreened. All electrons are taken to have one mean free path λ, which isn't calculated. Correlations that make electrons heavier are left out."], "caution": "The crystal's structure or ground state is in some doubt; see the notes after the results.", "structure": {"cell": {"a": 3.587, "c": 7.238}, "sites": [["Ca", "2g", 0, 0, 0.2345], ["Pd", "1c", 0.5, 0.5, 0], ["Ag", "1d", 0.5, 0.5, 0.5]], "relaxed_in": "r²SCAN", "starting_structure": "a calculated one from the Alexandria database"}, "values": {"plasma_frequency_eV": 5.42, "rms_fermi_velocity_1e5_m_per_s": 7.87, "resistivity_times_mean_free_path_1e-16_ohm_m2": 14.9, "lowest_plasma_frequency_eV": 5.37, "highest_plasma_frequency_eV": 5.52, "resistivity_times_mean_free_path_along_best_axis_1e-16_ohm_m2": 14.7, "resistivity_times_mean_free_path_along_worst_axis_1e-16_ohm_m2": 15.2}, "ground_state": {"method": "r²SCAN", "program": "dft", "energy_above_hull_meV_per_atom": 24, "magnetic_order": "none"}, "notes_on_the_results": {"notes": ["The plasma frequency is 5.37 eV in the ab plane and 5.52 along c, with a root mean square of 5.42. On their own k-mesh, these sums have 0.42 states per eV and atom at the Fermi level.", "The resistivity times λ is 14.7 × 10⁻¹⁶ Ω m² in the ab plane and 15.2 along c, with a harmonic mean of 14.9.", "The remaining notes are on the crystal's structure and ground state.", "The crystal lies 24 meV per atom above another structure of this formula, one from Alexandria in space group P2_1/m."]}, "run_times": {"this_property": ["r²SCAN single point with band energies, 3 runs (4 atoms, 486 k-points): from 12 s (bands at 90 k-points) to 26 s (bands at 320 k-points) on 4 vCPUs (Intel Xeon), summing to 56 s.", "BoltzTraP2, band interpolation and Boltzmann transport, 2 runs (4 atoms, 5 bands): 13 s (90 irreducible k-points) and 13 s (216 irreducible k-points) on 4 vCPUs (AMD EPYC).", "Together these used 5.5 vCPU-minutes."]}}